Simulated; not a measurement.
{"formula": "SrSeO3", "space_group": "P2_1/m", "property": "lattice thermal conductivity", "of": {"temperature_K": 300}, "method": {"name": "harmonic phonons by finite displacements in r²SCAN", "program": "Our DFT code for the forces and phonopy 4.13 for the interpolation, with our own scripts for the force constants and sums", "known_error": "In our tests of r²SCAN, 11 of 136 crystals with a measured structure had an imaginary mode, and in 7 crystals whose lowest mode was at 20i to 73i cm⁻¹, VASP's lay within 9 cm⁻¹ of it."}, "notes": ["Wavevectors q are in the reciprocal axes of the conventional cell.", "The remaining notes are on the crystal's structure and ground state.", "The gap in r²SCAN is typically 20 to 30% too narrow, by our tests."], "values": {"conductivity_W_per_m_K": null}, "structure": {"cell": {"a": 4.469, "b": 5.476, "c": 6.55, "beta": 107.23}, "sites": [["Sr", "2e", 0.1563, 0.25, 0.2997], ["Se", "2e", 0.4326, 0.25, 0.8422], ["O", "2e", 0.8275, 0.25, 0.8899], ["O", "4f", 0.3222, 0.0103, 0.6708]], "relaxed_in": "r²SCAN", "starting_structure": "a measured one from the Crystallography Open Database"}, "ground_state": {"method": "r²SCAN", "program": "our DFT code", "energy_above_hull_meV_per_atom": 0, "magnetic_order": "none"}, "notes_on_the_results": {"notes": ["No conductivity was calculated, since the Boltzmann equation needs every phonon to be real.", "There are imaginary modes at 1 of the 10 wavevectors that were calculated. The lowest calculated mode is 41i cm⁻¹ at q = (1/2, 0, 0). It has 68% of its kinetic energy on O, 20% on Se and 12% on Sr, and moves the atoms mostly along b. O moves furthest. So the crystal would distort at 0 K, unless zero-point motion prevents it. Heat can make such a structure stable, which harmonic phonons can't show."]}, "run_times": {"this_property": ["Our DFT code, r²SCAN single point, 19 runs (10 atoms, 128 k-points): 13 to 27 s each on 4 vCPUs (AMD EPYC), summing to 6.2 min.", "Our DFT code, r²SCAN single point, 89 runs: from 9 s (20 atoms, 64 k-points) to 43 s (40 atoms, 32 k-points) on 16 vCPUs, summing to 30 min.", "Our DFT code, r²SCAN DFPT permittivity and Born charges with their ground state (10 atoms, 60 k-points, further k-points of its own for the field's response): 10 s on 16 vCPUs (AMD EPYC).", "phonopy, phonon spectrum and thermal properties from given force constants (10 atoms): 3 s on 4 vCPUs (AMD EPYC).", "phonopy, phonon density of states from given force constants (10 atoms): 2 s on 4 vCPUs (AMD EPYC).", "Together these used 8.4 vCPU-hours."]}}